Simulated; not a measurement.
{"formula": "Ba2SrU3N8", "space_group": "R3m", "property": "relaxed structure and formation energy", "method": {"name": "r²SCAN", "program": "dft", "known_error": "On compounds of Pa to Cm in our tests, with or without rVV10, it missed over 50 measured formation enthalpies by 0.07 to 0.08 eV per atom and 147 volumes by 2.2% on average. Its competing phases and elements may have used any of our builds. Put on one zero, their energies agreed within 0.13 meV per atom in nine of ten, but about one magnetic run in fifty ended in another state."}, "notes": ["A learned potential took the relaxation's first steps, and DFT finished it. No distortion of lower symmetry was looked for, except any that an order of spins or orbitals brings, so the crystal may be unstable against one.", "The values with spin–orbit coupling rest on a further run, with no atom moved. All the others leave it out. With Pa to Cm we haven't tested the coupling's effect on the formation energy against measurement, and it can differ much between functionals and between programs.", "The hull is built from a list of measured and predicted phases of these elements, in the same method. Most of those were relaxed by a learned potential and then loosely by DFT, which in a few left the potential's cell as it was.", "In our tests the cohesive energies of Th to Cm missed by up to 1 eV per atom.", "A label such as Ba1 counts that element's sites, in the structure's order.", "The formation energy is relative to bcc Ba, fcc Sr (ferromagnetic in r²SCAN, unlike the real metal; the moments lower that metal by about 8 meV per Sr atom), α-U and N₂ molecules.", "Our list of phases has no other structure of this formula, so none was compared.", "In our tests against measurement, r²SCAN bound U₂N₃ too strongly, by 0.12 to 0.15 eV per atom, though it had UN's formation energy right.", "Uranium has no stable isotope, so this crystal is radioactive.", "The gap in r²SCAN is typically 20 to 30% too narrow, by our tests.", "With spin–orbit coupling a gap in r²SCAN is usually too narrow, so it needn't be nearer the real one than the gap without."], "values": {"formation_energy_eV_per_atom": -1.356, "energy_above_hull_meV_per_atom": 21, "cohesive_energy_eV_per_atom": 5.68, "band_gap_eV": 1.45, "gap_is_direct": false, "least_direct_gap_eV": 1.48, "density_g_per_cm3": 7.36, "volume_Å3_per_atom": 19.15, "magnetic_order": "none", "formation_energy_with_spin_orbit_eV_per_atom": -1.4, "band_gap_with_spin_orbit_eV": 1.2, "least_direct_gap_with_spin_orbit_eV": 1.24, "dimensions_of_bonding": 3, "is_polar": true, "nearest_neighbours_Å": {"U–N": 2.15, "Sr–N": 2.48, "Ba–N": 2.63}, "neighbours": {"Ba1": "6 N (3 at 2.71 and 3 at 2.73 Å)", "Ba2": "4 N (3 at 2.63 and 1 at 2.95 Å) [BaN₄ tetrahedron, uneven bonds, angles 100 to 117°]", "Sr": "4 N (3 at 2.48 and 1 at 3.29 Å) [SrN₄ tetrahedron, uneven bonds; 3 more N at 3.71 Å]", "U": "6 N at 2.15 to 2.31 Å and 4 U at 3.52 Å [UN₆ octahedron, angles 75 to 105°]", "N1": "3 U at 2.30 Å and 1 Ba at 2.95 Å", "N2": "3 U at 2.31 Å and 1 Sr at 3.29 Å", "N3": "2 U at 2.15 Å (110° apart) and 2 Ba at 2.63 and 2.73 Å", "N4": "2 U at 2.16 Å (109° apart), 1 Sr at 2.48 Å and 1 Ba at 2.71 Å"}, "shortest_distances_of_other_pairs_Å": {"Ba–U": 3.73, "Sr–U": 3.98}, "lowest_mixture_of_other_formulas": [{"formula": "Ba3U4N9", "space_group": "R-3m", "share_of_atoms": 0.538, "formation_energy_eV_per_atom": -1.466, "structure_is_from": "Alexandria"}, {"formula": "SrU2N4", "space_group": "Fd-3m", "share_of_atoms": 0.235, "formation_energy_eV_per_atom": -1.583, "structure_is_by_analogy": true}, {"formula": "BaN2", "space_group": "C2/c", "share_of_atoms": 0.126, "formation_energy_eV_per_atom": -0.68, "structure_is_from": "the Materials Project"}, {"formula": "Sr3UN4", "space_group": "P2/c", "share_of_atoms": 0.101, "formation_energy_eV_per_atom": -1.288, "structure_is_from": "Alexandria"}], "energy_above_that_mixture_meV_per_atom": 21}, "structure": {"cell": {"a": 7.031, "c": 18.783}, "sites": [["Ba", "3a", 0, 0, 0], ["Ba", "3a", 0, 0, 0.3812], ["Sr", "3a", 0, 0, 0.5997], ["U", "9b", 0.1667, 0.8333, 0.8333], ["N", "3a", 0, 0, 0.2244], ["N", "3a", 0, 0, 0.775], ["N", "9b", 0.1417, 0.8583, 0.1125], ["N", "9b", 0.1918, 0.8082, 0.5555]], "relaxed_in": "r²SCAN", "before_relaxation": {"source": "a calculated one from the Alexandria database", "space_group": "R3m", "cell": {"a": 7.068, "c": 18.971}, "sites": [["Ba", "3a", 0, 0, 0], ["Ba", "3a", 0, 0, 0.3794], ["Sr", "3a", 0, 0, 0.5941], ["U", "9b", 0.1664, 0.8336, 0.8331], ["N", "3a", 0, 0, 0.2233], ["N", "3a", 0, 0, 0.7767], ["N", "9b", 0.1425, 0.8575, 0.1129], ["N", "9b", 0.1924, 0.8076, 0.5553]]}}, "notes_on_the_results": {"notes": ["Through its 6 N, Ba1 shares edges with 6 U, and corners with 3 Ba (Ba–N–Ba 102°) and 3 Sr. Through its 4 N, Ba2 shares corners with 3 Ba (Ba–N–Ba 102°) and 9 U. Through its 4 N, Sr shares corners with 3 Ba and 9 U. Through its 6 N, U shares edges with 2 Ba and 4 U, and corners with 3 Ba and 3 Sr.", "No moments survive from a start with parallel spins.", "The band gap is indirect, from the zone-boundary point k = (0, 0.5, 1) to the zone-boundary point k = (0, 0, 1.5). The least direct gap lies at the zone-boundary point k = (0, 0.5, 1). Here k is in the reciprocal axes of the conventional cell."]}, "run_times": {"relaxation_and_ground_state": ["The learned potential PET-OMat, first guess at the structure, which DFT may not use (14 atoms): 7 s on 4 vCPUs (Intel Xeon).", "r²SCAN single point, 3 runs (14 atoms): from 7 s (3×3×3 k-mesh) to 17 s (50 k-points, spin-polarised) on 4 vCPUs (AMD EPYC), summing to 38 s.", "r²SCAN relaxation (14 atoms, 50 k-points, 8 steps): 56 s on 4 vCPUs (AMD EPYC).", "r²SCAN single point with band energies, 2 runs (14 atoms, 50 k-points): 12 s (bands at 10 k-points) and 14 s (bands at 33 k-points) on 4 vCPUs.", "r²SCAN+SOC single point with band energies, 2 runs (14 atoms, 3×3×3 k-mesh): 15 s (with a search for the band edges over many further k-points) and 16 s (bands at 10 k-points) on 16 vCPUs (Intel Xeon).", "Together these used 17 vCPU-minutes."]}}